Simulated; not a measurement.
{"material": "RhTe₂ on GaN(10-10)", "family": "contacts to nitride semiconductors", "design": {"semiconductor": "GaN", "face": "(10-10)", "contact": "RhTe2"}, "name": "RhTe₂ on GaN(10-10)", "semiconductor": "GaN", "semiconductor_face": "(10-10)", "contact": "RhTe2", "contact_structure": "relaxed from COD 1538719", "contact_space_group": "P-3m1", "spin": "none, so any magnetic order is left out", "terminating_element": null, "segregated_element": null, "method": "Periodic cells of alternating semiconductor and contact, each with two interfaces and its own orientation of the contact, which takes the strain. The learned potential PET-MAD chose each cell's endings and arrangement. Our DFT code then relaxed all but the semiconductor's middle in r²SCAN (PAW, 480 eV). A barrier joins r²SCAN's Fermi level to the bulk's HSE06 band edges through the electrostatic potential in that middle, with spin–orbit coupling in the valence edge. It and the interface energy are means of the cell's two interfaces. The interface energy is against the bulk semiconductor and the strained contact, whose strain energy is the learned potential's, at the chemical potentials given, which are in the middle of any range that is left free, and against the pure element for any added atoms. That with no reservoir has each cell at the potentials that favour it least, of those that the two crystals allow. A relaxation has settled once its forces are under 0.12 eV/Å and the next step promises under 0.03 eV, or once they are under 0.35 eV/Å and two steps have gained under 0.03 eV.", "check_against_measurements": {"summary": "This method failed its comparison with measurements on such contacts. Against published electron barriers of 13 contacts on GaN and AlN, it was 1.16 eV off (root mean square), though studies of n-type and p-type layers differ by more than that among themselves. Within one study, the difference between two contacts was 1.00 eV off, which is worse than the 0.42 eV of predicting none. AlGaN₂, BN, most compounds and interface energies are unchecked. That comparison came before the search was made to favour stoichiometric faces, and a rerun of most of its cases was still worse than predicting none. The calculated gaps of GaN and AlN are 3.15 and 5.61 eV, against a measured 3.43 (Liu et al., MRS Proceedings) and 6.02 (Physical Review B 82, 075208, 2010). So these values are this method's, and aren't known to be a real contact's.", "properties": {}}, "notes": ["with one cell, the barrier is that of the arrangement found, and another search could give a different one", "every interface is clean and at 0 K; the search lets the outer 3 to 4 Å of each crystal mix, which for a reactive metal can take up most or all of the contact, as that may be only 11 Å thick", "the search is short and can miss the lowest arrangement, and the barriers have no image lowering or band bending", "the k-mesh is shifted to leave out the zone's centre, so states at a band's very edge aren't sampled; a negative barrier means that the Fermi level lies in the band, and its size is rough", "VASP supplied the band edges' small steps from the k-mesh to the true extrema, and the spin–orbit shift", "in choosing the cells, any more or less N than a stoichiometric face has was priced at whichever end of the semiconductor's range of chemical potentials favours it least"], "electron_barrier_eV": 1.4, "hole_barrier_eV": 1.75, "hse06_band_gap_eV": 3.15, "interface_energy_J_per_m2": 1.62, "interface_energy_with_no_reservoir_J_per_m2": 1.62, "values_are": "means over the cells", "cells_without_a_result": 0, "barrier_standard_error_eV": 0.27, "barrier_standard_error_is": "from the 0.27 eV by which such a contact's cells usually scatter", "chemical_potentials_against_the_elements_eV": {"Ga": -0.65, "N": -0.65, "Rh": -0.65, "Te": -0.33}, "cells": [{"contact_face": "(0001)", "contact_strains_percent": [5.5, -6.5], "area_angstrom2": 66.2, "formula": "Ga64N64Rh15Te30", "electron_barrier_eV": 1.4, "hole_barrier_eV": 1.75, "interface_energy_J_per_m2": 1.62, "k_mesh": [4, 4, 1], "largest_force_eV_per_angstrom": 0.063, "relaxation_settled": true, "thickest_mixed_layer_angstrom": 0.0, "contact_atoms": 45, "contact_atoms_over_3.6_angstrom_from_the_semiconductors": 35, "structure_from_the_learned_potential": {"lattice_angstrom": [[-6.377, 0.0, 0.0], [-3.188, -10.388, 0.0], [1.473, -1.474, 39.069]], "species": ["Te", "Te", "Te", "Te", "Te", "Rh", "Rh", "Rh", "Rh", "Rh", "Te", "Te", "Te", "Te", "Te", "N", "Ga", "Ga", "N", "N", "Ga", "N", "Ga", "Ga", "Ga", "N", "N", "N", "N", "Ga", "Ga", "N", "N", "Ga", "Ga", "Ga", "Ga", "N", "N", "Ga", "N", "N", "N", "N", "Ga", "Ga", "Ga", "Ga", "N", "Ga", "N", "Ga", "N", "Ga", "N", "Ga", "N", "Ga", "N", "Ga", "N", "Ga", "N", "Ga", "N", "Ga", "N", "Ga", "N", "Ga", "N", "Ga", "N", "Ga", "N", "Ga", "N", "Ga", "N", "Ga", "N", "Ga", "N", "Ga", "N", "Ga", "N", "Ga", "N", "Ga", "N", "Ga", "N", "Ga", "N", "Ga", "N", "Ga", "N", "Ga", "N", "Ga", "N", "Ga", "N", "Ga", "N", "Ga", "N", "Ga", "N", "Ga", "Ga", "Ga", "N", "N", "N", "N", "Ga", "N", "N", "Ga", "Ga", "Ga", "Ga", "N", "N", "Ga", "Ga", "N", "N", "N", "N", "Ga", "Ga", "Ga", "N", "Ga", "N", "N", "Ga", "Ga", "N", "Te", "Te", "Te", "Te", "Te", "Rh", "Rh", "Rh", "Rh", "Rh", "Te", "Te", "Te", "Te", "Te", "Te", "Te", "Te", "Te", "Te", "Rh", "Rh", "Rh", "Rh", "Rh", "Te", "Te", "Te", "Te", "Te"], "cartesian_positions_angstrom": [[-5.827, -1.062, -15.37], [-2.598, -7.304, -15.358], [-2.599, -3.182, -15.257], [-5.795, -5.231, -15.242], [-5.861, -9.418, -15.259], [-3.596, -9.403, -13.973], [-3.574, -5.241, -13.891], [-3.657, -1.123, -13.898], [-6.702, -3.107, -13.854], [-6.801, -7.306, -13.829], [-1.407, -1.002, -12.604], [-7.727, -5.149, -12.59], [-7.79, -9.459, -12.538], [-4.558, -7.323, -12.503], [-4.573, -3.293, -12.26], [-4.773, -7.078, -10.267], [-4.78, -5.135, -10.073], [-4.783, -0.046, -10.046], [-4.798, -1.942, -10.047], [-7.983, -7.144, -10.04], [-7.967, -5.279, -9.954], [-1.611, -2.02, -9.962], [-1.591, -0.163, -9.931], [-6.394, -7.782, -9.294], [-3.176, -7.781, -9.266], [-6.356, -9.735, -9.219], [-3.206, -9.733, -9.218], [-3.198, -4.555, -9.175], [-6.36, -4.555, -9.173], [-6.38, -2.603, -9.186], [-3.208, -2.601, -9.177], [-6.348, -7.168, -7.398], [-3.216, -7.165, -7.383], [-3.19, -0.008, -7.328], [-6.374, -0.011, -7.328], [-6.363, -5.217, -7.32], [-3.198, -5.216, -7.319], [-6.371, -1.96, -7.324], [-3.202, -1.958, -7.32], [-7.968, -7.781, -6.477], [-7.971, -9.738, -6.445], [-1.593, -4.565, -6.44], [-4.782, -9.754, -6.436], [-4.782, -4.556, -6.421], [-4.784, -7.8, -6.44], [-1.596, -2.599, -6.433], [-4.786, -2.596, -6.414], [-1.594, -5.199, -4.59], [-7.971, -7.155, -4.621], [-4.782, -5.199, -4.582], [-4.784, -7.153, -4.601], [-7.971, -10.383, -4.591], [-4.784, -1.949, -4.584], [-4.782, -10.393, -4.588], [-1.595, -1.96, -4.594], [-3.188, -7.789, -3.682], [-3.188, -9.746, -3.682], [-6.377, -7.789, -3.682], [-6.377, -9.746, -3.682], [-6.377, -2.595, -3.682], [-6.377, -4.552, -3.682], [-3.188, -2.595, -3.682], [-3.188, -4.552, -3.682], [-6.377, -5.192, -1.841], [-6.377, -7.148, -1.841], [-3.188, -5.192, -1.841], [-3.188, -7.148, -1.841], [-6.377, -10.386, -1.841], [-3.188, -1.955, -1.841], [-3.188, -10.386, -1.841], [-6.377, -1.955, -1.841], [-7.971, -7.789, -0.92], [-7.971, -9.746, -0.92], [-4.783, -7.789, -0.92], [-4.783, -9.746, -0.92], [-4.783, -2.595, -0.92], [-4.783, -4.552, -0.92], [-1.594, -2.595, -0.92], [-1.594, -4.552, -0.92], [-4.783, -5.192, 0.92], [-4.783, -7.148, 0.92], [-1.594, -5.192, 0.92], [-7.971, -7.148, 0.92], [-4.783, -10.386, 0.92], [-1.594, -1.955, 0.92], [-7.971, -10.386, 0.92], [-4.783, -1.955, 0.92], [-6.377, -7.789, 1.841], [-6.377, -9.746, 1.841], [-3.188, -7.789, 1.841], [-3.188, -9.746, 1.841], [-3.188, -2.595, 1.841], [-3.188, -4.552, 1.841], [-6.377, -2.595, 1.841], [-6.377, -4.552, 1.841], [-3.188, -5.192, 3.682], [-3.188, -7.148, 3.682], [-6.377, -5.192, 3.682], [-6.377, -7.148, 3.682], [-3.188, -10.386, 3.682], [-6.377, -1.955, 3.682], [-6.377, -10.386, 3.682], [-3.188, -1.955, 3.682], [-4.782, -7.783, 4.592], [-4.782, -9.738, 4.584], [-7.971, -7.794, 4.588], [-7.971, -9.748, 4.595], [-1.594, -2.6, 4.582], [-1.594, -4.554, 4.6], [-4.782, -2.599, 4.591], [-4.784, -4.556, 4.62], [-1.59, 0.007, 6.414], [-4.781, 0.006, 6.436], [-7.969, -5.196, 6.439], [-1.595, -1.951, 6.42], [-7.971, -7.15, 6.436], [-4.784, -1.959, 6.44], [-4.783, -7.133, 6.444], [-4.784, -5.177, 6.477], [-6.362, -9.74, 7.323], [-3.197, -9.742, 7.327], [-3.179, -2.61, 7.319], [-6.39, -2.611, 7.319], [-3.192, -7.791, 7.328], [-6.374, -7.788, 7.329], [-3.16, -4.56, 7.383], [-6.406, -4.561, 7.396], [-3.172, 0.008, 9.177], [-6.369, 0.006, 9.187], [-6.395, -1.944, 9.172], [-3.18, -1.944, 9.174], [-3.171, -7.126, 9.215], [-6.397, -7.127, 9.218], [-3.201, -5.173, 9.267], [-6.359, -5.173, 9.29], [-7.974, -7.938, 9.937], [-7.955, -9.796, 9.963], [-4.787, -2.668, 9.957], [-4.772, -4.532, 10.038], [-4.768, -9.72, 10.064], [-4.781, -7.814, 10.055], [-1.597, -2.53, 10.066], [-1.603, -4.47, 10.262], [-1.777, -0.619, 12.235], [-1.791, -4.678, 12.513], [-4.942, -6.812, 12.536], [-5.005, -2.502, 12.586], [-8.136, -8.738, 12.608], [-5.925, -4.657, 13.832], [-6.032, -0.455, 13.839], [-2.784, -2.594, 13.883], [-5.886, -8.865, 13.896], [-2.759, -6.751, 13.972], [-6.939, -2.58, 15.235], [-3.761, -0.539, 15.251], [-6.87, -6.775, 15.263], [-3.752, -4.652, 15.361], [-3.716, -8.804, 15.369], [-1.498, -0.492, 18.127], [-7.859, -8.801, 18.156], [-4.658, -6.712, 18.161], [-1.473, -4.656, 18.147], [-4.685, -2.563, 18.144], [-2.45, -2.577, 19.518], [-5.644, -0.49, 19.53], [-5.619, -8.803, 19.529], [-2.423, -6.728, 19.551], [-5.615, -4.643, 19.546], [-3.403, -0.49, 20.902], [-3.393, -8.802, 20.938], [-6.563, -6.729, 20.928], [-3.38, -4.642, 20.938], [-6.592, -2.57, 20.915]]}, "structure_relaxed_in_r2scan": {"lattice_angstrom": [[-6.377, 0.0, 0.0], [-3.188, -10.388, 0.0], [1.345, -1.639, 39.013]], "species": ["Te", "Te", "Te", "Te", "Te", "Rh", "Rh", "Rh", "Rh", "Rh", "Te", "Te", "Te", "Te", "Te", "N", "Ga", "Ga", "N", "N", "Ga", "N", "Ga", "Ga", "Ga", "N", "N", "N", "N", "Ga", "Ga", "N", "N", "Ga", "Ga", "Ga", "Ga", "N", "N", "Ga", "N", "N", "N", "N", "Ga", "Ga", "Ga", "Ga", "N", "Ga", "N", "Ga", "N", "Ga", "N", "Ga", "N", "Ga", "N", "Ga", "N", "Ga", "N", "Ga", "N", "Ga", "N", "Ga", "N", "Ga", "N", "Ga", "N", "Ga", "N", "Ga", "N", "Ga", "N", "Ga", "N", "Ga", "N", "Ga", "N", "Ga", "N", "Ga", "N", "Ga", "N", "Ga", "N", "Ga", "N", "Ga", "N", "Ga", "N", "Ga", "N", "Ga", "N", "Ga", "N", "Ga", "N", "Ga", "N", "Ga", "N", "Ga", "Ga", "Ga", "N", "N", "N", "N", "Ga", "N", "N", "Ga", "Ga", "Ga", "Ga", "N", "N", "Ga", "Ga", "N", "N", "N", "N", "Ga", "Ga", "Ga", "N", "Ga", "N", "N", "Ga", "Ga", "N", "Te", "Te", "Te", "Te", "Te", "Rh", "Rh", "Rh", "Rh", "Rh", "Te", "Te", "Te", "Te", "Te", "Te", "Te", "Te", "Te", "Te", "Rh", "Rh", "Rh", "Rh", "Rh", "Te", "Te", "Te", "Te", "Te"], "cartesian_positions_angstrom": [[-5.854, -1.035, -15.381], [-2.624, -7.342, -15.38], [-2.622, -3.209, -15.304], [-5.801, -5.262, -15.267], [-5.881, -9.439, -15.253], [-3.619, -9.403, -13.967], [-3.562, -5.252, -13.906], [-3.667, -1.164, -13.904], [-6.698, -3.119, -13.914], [-6.809, -7.315, -13.84], [-1.398, -1.037, -12.642], [-7.704, -5.142, -12.624], [-7.785, -9.476, -12.574], [-4.553, -7.326, -12.556], [-4.577, -3.333, -12.366], [-4.775, -7.073, -10.272], [-4.785, -5.14, -10.057], [-4.781, -0.041, -10.036], [-4.793, -1.913, -10.002], [-7.984, -7.132, -10.042], [-7.964, -5.271, -9.959], [-1.609, -2.006, -9.931], [-1.593, -0.158, -9.914], [-6.392, -7.768, -9.296], [-3.181, -7.765, -9.27], [-6.356, -9.717, -9.212], [-3.206, -9.716, -9.219], [-3.197, -4.543, -9.183], [-6.362, -4.543, -9.168], [-6.37, -2.59, -9.181], [-3.216, -2.588, -9.172], [-6.35, -7.158, -7.394], [-3.216, -7.156, -7.382], [-3.189, -0.004, -7.334], [-6.375, -0.007, -7.336], [-6.364, -5.211, -7.324], [-3.198, -5.209, -7.328], [-6.373, -1.952, -7.309], [-3.2, -1.951, -7.304], [-7.97, -7.778, -6.481], [-7.972, -9.734, -6.448], [-1.594, -4.56, -6.441], [-4.782, -9.749, -6.436], [-4.78, -4.55, -6.422], [-4.785, -7.795, -6.443], [-1.596, -2.594, -6.43], [-4.787, -2.59, -6.411], [-1.594, -5.197, -4.595], [-7.97, -7.153, -4.621], [-4.782, -5.199, -4.587], [-4.783, -7.152, -4.6], [-7.971, -10.382, -4.596], [-4.783, -1.948, -4.578], [-4.782, -10.392, -4.592], [-1.595, -1.957, -4.588], [-3.188, -7.789, -3.682], [-3.188, -9.746, -3.682], [-6.377, -7.789, -3.682], [-6.377, -9.746, -3.682], [-6.377, -2.595, -3.682], [-6.377, -4.552, -3.682], [-3.188, -2.595, -3.682], [-3.188, -4.552, -3.682], [-6.377, -5.192, -1.841], [-6.377, -7.148, -1.841], [-3.188, -5.192, -1.841], [-3.188, -7.148, -1.841], [-6.377, -10.386, -1.841], [-3.188, -1.955, -1.841], [-3.188, -10.386, -1.841], [-6.377, -1.955, -1.841], [-7.971, -7.789, -0.92], [-7.971, -9.746, -0.92], [-4.783, -7.789, -0.92], [-4.783, -9.746, -0.92], [-4.783, -2.595, -0.92], [-4.783, -4.552, -0.92], [-1.594, -2.595, -0.92], [-1.594, -4.552, -0.92], [-4.783, -5.192, 0.92], [-4.783, -7.148, 0.92], [-1.594, -5.192, 0.92], [-7.971, -7.148, 0.92], [-4.783, -10.386, 0.92], [-1.594, -1.955, 0.92], [-7.971, -10.386, 0.92], [-4.783, -1.955, 0.92], [-6.377, -7.789, 1.841], [-6.377, -9.746, 1.841], [-3.188, -7.789, 1.841], [-3.188, -9.746, 1.841], [-3.188, -2.595, 1.841], [-3.188, -4.552, 1.841], [-6.377, -2.595, 1.841], [-6.377, -4.552, 1.841], [-3.188, -5.192, 3.682], [-3.188, -7.148, 3.682], [-6.377, -5.192, 3.682], [-6.377, -7.148, 3.682], [-3.188, -10.386, 3.682], [-6.377, -1.955, 3.682], [-6.377, -10.386, 3.682], [-3.188, -1.955, 3.682], [-4.782, -7.783, 4.597], [-4.782, -9.737, 4.579], [-7.971, -7.794, 4.593], [-7.971, -9.747, 4.59], [-1.594, -2.601, 4.586], [-1.594, -4.554, 4.6], [-4.782, -2.599, 4.594], [-4.783, -4.555, 4.621], [-1.588, 0.011, 6.411], [-4.779, 0.009, 6.433], [-7.966, -5.195, 6.444], [-1.594, -1.95, 6.422], [-7.97, -7.148, 6.438], [-4.78, -1.957, 6.441], [-4.779, -7.133, 6.448], [-4.781, -5.177, 6.481], [-6.361, -9.736, 7.307], [-3.194, -9.736, 7.313], [-3.176, -2.608, 7.327], [-6.386, -2.609, 7.322], [-3.188, -7.79, 7.34], [-6.372, -7.788, 7.337], [-3.158, -4.555, 7.383], [-6.401, -4.556, 7.394], [-3.165, 0.018, 9.17], [-6.376, 0.016, 9.182], [-6.386, -1.936, 9.164], [-3.175, -1.937, 9.181], [-3.165, -7.114, 9.222], [-6.39, -7.114, 9.215], [-3.191, -5.161, 9.274], [-6.356, -5.163, 9.296], [-7.965, -7.94, 9.93], [-7.954, -9.791, 9.935], [-4.785, -2.663, 9.96], [-4.766, -4.524, 10.042], [-4.772, -9.696, 10.019], [-4.778, -7.813, 10.051], [-1.586, -2.536, 10.045], [-1.594, -4.465, 10.268], [-1.76, -0.644, 12.318], [-1.79, -4.653, 12.564], [-4.927, -6.812, 12.574], [-5.023, -2.468, 12.619], [-8.112, -8.727, 12.652], [-5.908, -4.643, 13.846], [-6.024, -0.422, 13.882], [-2.795, -2.562, 13.896], [-5.846, -8.893, 13.912], [-2.711, -6.729, 13.975], [-6.926, -2.581, 15.244], [-3.734, -0.532, 15.299], [-6.825, -6.773, 15.265], [-3.721, -4.65, 15.373], [-3.661, -8.749, 15.396], [-1.528, -0.546, 18.116], [-7.895, -8.813, 18.148], [-4.722, -6.729, 18.163], [-1.522, -4.689, 18.099], [-4.717, -2.578, 18.185], [-2.448, -2.632, 19.502], [-5.673, -0.477, 19.541], [-5.629, -8.852, 19.5], [-2.475, -6.739, 19.512], [-5.682, -4.644, 19.533], [-3.408, -0.526, 20.861], [-3.412, -8.795, 20.934], [-6.596, -6.764, 20.863], [-3.408, -4.671, 20.904], [-6.599, -2.564, 20.907]]}}], "run_times": ["structure search with the learned potential PET-MAD (173 atoms): 961 s on 16 vCPUs (AMD EPYC).", "r²SCAN relaxation in our DFT code (173 atoms): 229 s on 16 vCPUs (AMD EPYC).", "r²SCAN single point in our DFT code (173 atoms): 1,213 s on 16 vCPUs (AMD EPYC)."]}